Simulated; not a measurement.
{"formula": "C10H8FNO2S", "space_group": "P-1", "property": "orbital make-up of the electronic states", "method": {"name": "r²SCAN+rVV10, with Löwdin's projections of the states", "program": "our DFT code", "known_error": "In our tests on 61 crystals, our DFT code and VASP agreed within 0.05 eV on a centre and 1 point on a share nine times in ten, but another choice of orbitals often changes a share by 10 to 60% of itself, and typically moves a centre by 0.1 eV, or by 0.3 for an early metal's d and 0.7 for a metal's p."}, "notes": ["Our DFT code projects the states on free atoms' orbitals, made orthogonal by Löwdin's method, and our own script averages over energy, so counts and shares are approximate.", "A shell's centre is the mean energy of the middle 80% of its filled states, over all its element's atoms, and its marks are the means around their 10% and 90% points. Its count includes its share of the bonds, so a formally empty shell has one too.", "What a shell has below the lowest energy that is counted, as in the 2s bands of N, O and F, is left out, so its count can be short.", "Energies are from the valence-band top, and states are counted down to −12 eV. A shell may have gaps between its marks, so its centre is a mean and needn't be a level. Weight in a distant band can pull a mark far out, and the centre too.", "The shares of the highest filled and the lowest empty state are means over any states that are degenerate with them. Those within 0.3 eV can differ, since a flatter band nearby can outweigh that state.", "The rest of the states lies in shells that aren't named, such as most elements' outer s, or in no orbital, as between the atoms.", "The remaining notes are on the crystal's structure and ground state.", "In a crystal of molecules, the gap in r²SCAN+rVV10 was typically 35 to 45% narrower than by G₀W₀ in our tests."], "values": {"filled_shells": {"C 2p": {"electrons_per_atom": 2.8, "centre_eV": -4.13, "lower_mark_eV": -9.0, "upper_mark_eV": -0.5}, "H 1s": {"electrons_per_atom": 0.7, "centre_eV": -5.33, "lower_mark_eV": -9.5, "upper_mark_eV": -2.2}, "O 2p": {"electrons_per_atom": 4.8, "centre_eV": -2.97, "lower_mark_eV": -6.4, "upper_mark_eV": -1.3}, "N 2p": {"electrons_per_atom": 3.5, "centre_eV": -2.6, "lower_mark_eV": -3.7, "upper_mark_eV": -1.2}, "S 3p": {"electrons_per_atom": 1.7, "centre_eV": -6.76, "lower_mark_eV": -9.7, "upper_mark_eV": -3.6}, "F 2p": {"electrons_per_atom": 5.3, "centre_eV": -5.17, "lower_mark_eV": -8.9, "upper_mark_eV": -2.2}}, "shares_within_0.3_eV_of_the_valence_band_top_percent": {"C 2p": 96, "O 2p": 1, "N 2p": 1, "F 2p": 1, "the rest": 1}, "shares_within_0.3_eV_of_the_conduction_band_bottom_percent": {"C 2p": 78, "S 3p": 7, "O 2p": 3, "N 2p": 2, "H 1s": 1, "F 2p": 1, "the rest": 10}, "shares_of_the_highest_filled_state_percent": {"C 2p": 98, "O 2p": 1, "F 2p": 1, "the rest": 1}, "shares_of_the_lowest_empty_state_percent": {"C 2p": 76, "S 3p": 7, "O 2p": 4, "N 2p": 1, "F 2p": 1, "H 1s": 1, "the rest": 10}}, "structure": {"cell": {"a": 7.183, "b": 8.344, "c": 8.449, "alpha": 73.09, "beta": 81.44, "gamma": 72.94}, "sites": [["C", "2i", 0.0483, 0.2818, 0.355], ["C", "2i", 0.0741, 0.1748, 0.5193], ["C", "2i", 0.0928, 0.5374, 0.6699], ["C", "2i", 0.1464, 0.6702, 0.7221], ["C", "2i", 0.242, 0.0392, 0.0494], ["C", "2i", 0.2718, 0.8749, 0.0272], ["C", "2i", 0.3093, 0.054, 0.1891], ["C", "2i", 0.3637, 0.7286, 0.145], ["C", "2i", 0.4038, 0.909, 0.3077], ["C", "2i", 0.429, 0.7457, 0.2849], ["H", "2i", 0.0483, 0.4302, 0.7588], ["H", "2i", 0.1373, 0.6553, 0.8543], ["H", "2i", 0.1715, 0.1535, 0.9576], ["H", "2i", 0.2245, 0.8646, 0.9157], ["H", "2i", 0.257, 0.7295, 0.648], ["H", "2i", 0.3868, 0.6005, 0.1273], ["H", "2i", 0.4583, 0.9231, 0.4143], ["H", "2i", 0.5009, 0.6318, 0.3764], ["O", "2i", 0.2165, 0.3919, 0.0679], ["O", "2i", 0.4224, 0.2624, 0.3109], ["N", "2i", 0.1028, 0.0885, 0.6524], ["S", "2i", 0.2682, 0.2606, 0.2205], ["F", "2i", 0.1841, 0.4966, 0.5283]], "relaxed_in": "r²SCAN+rVV10", "starting_structure": "a measured one from the Crystallography Open Database"}, "ground_state": {"method": "r²SCAN+rVV10", "program": "our DFT code", "energy_above_hull_meV_per_atom": 372, "magnetic_order": "none"}, "run_times": {"this_property": ["Our DFT code, r²SCAN+rVV10 single point with density of states (46 atoms, 48 k-points, 448-point k-mesh for the density of states): 93 s on 16 vCPUs (AMD EPYC)."]}}